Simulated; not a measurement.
{"formula": "Eu2Mo3O12", "space_group": "C2/c", "property": "relaxed structure and formation energy", "method": {"name": "r²SCAN", "program": "dft", "known_error": "On oxides and halides in our tests, it missed measured formation enthalpies by 0.07 eV per atom and volumes by 1% on average. Its competing phases and elements may have used any of our builds. Put on one zero, their energies agreed within 0.13 meV per atom in nine of ten, but about one magnetic run in fifty ended in another state."}, "notes": ["The hull is built from a list of measured and predicted phases of these elements, in the same method. Most of those were relaxed by a learned potential and then loosely by DFT, which in a few left the potential's cell as it was.", "In our tests the cohesive energies of 22 transition metals missed by 0.4 eV per atom on average, and a compound carries its elements' errors in proportion.", "A label such as Mo1 counts that element's sites, in the structure's order.", "The formation energy is relative to distorted bcc Eu (antiferromagnetic in r²SCAN), bcc Mo and O₂ molecules.", "r²SCAN puts Eu's filled 4f levels too high, which narrows the gap of a compound of divalent Eu or closes it, and its volume can be 5% too small. It also binds trivalent Eu too weakly, by about 0.6 eV for each Eu atom beyond its usual error, in our test against measurement.", "Beside the open 4f shell of trivalent Ce, Eu or Yb, the gap in r²SCAN usually opens at the 4f levels, and was 4 to 8 times too narrow in our tests on five oxides.", "r²SCAN can choose the wrong magnetic order, or give one to a crystal that really has none."], "caution": "Some of these results are doubtful; see the notes after them.", "values": {"formation_energy_eV_per_atom": -2.518, "energy_above_hull_meV_per_atom": 0, "cohesive_energy_eV_per_atom": 5.77, "band_gap_eV": 0.57, "gap_is_direct": false, "least_direct_gap_eV": 0.59, "density_g_per_cm3": 5.5, "volume_Å3_per_atom": 13.92, "magnetic_order": "ferromagnetic", "kind_of_order_is_decided_in_this_method": false, "net_moment_μB_per_formula_unit": 12.0, "dimensions_of_bonding": 3, "is_polar": false, "nearest_neighbours_Å": {"Mo–O": 1.74, "Eu–O": 2.37}, "neighbours": {"Eu": "8 O at 2.37 to 2.48 Å [EuO₈ triangular dodecahedron]", "Mo1 and Mo2": "4 O at 1.74 to 1.83 Å [MoO₄ tetrahedron, angles 103 to 119°]", "O1 and O2": "1 Mo at 1.81 to 1.83 Å and 2 Eu at 2.43 to 2.48 Å", "O3, O4, O5 and O6": "1 Mo at 1.74 to 1.76 Å and 1 Eu at 2.37 to 2.40 Å"}, "shortest_distances_of_other_pairs_Å": {"Eu–Mo": 3.72, "Mo–Mo": 3.79, "Eu–Eu": 3.92}, "lowest_mixture_of_other_formulas": [{"formula": "Eu6Mo10O39", "space_group": "C2/c", "share_of_atoms": 0.924, "formation_energy_eV_per_atom": -2.468, "structure_is_from": "the Materials Project"}, {"formula": "Eu2MoO6", "space_group": "C2/c", "share_of_atoms": 0.076, "formation_energy_eV_per_atom": -2.833, "structure_is_from": "Alexandria"}], "energy_above_that_mixture_meV_per_atom": -22}, "measured": ["Measured at 300 K: a = 7.558 Å, b = 11.471 Å, c = 11.501 Å and β = 109.06° (Atuchin et al., The Journal of Physical Chemistry C, 2014; COD 1516964). The relaxed volume is 0.5% larger. In the measured cell, the relaxed fractional coordinates put every atom within 0.29 Å of its measured place.", "Measured: volume 13.86 Å³/atom (300 K, diffraction)."], "structure": {"cell": {"a": 7.437, "b": 11.438, "c": 11.746, "beta": 108.61}, "sites": [["Eu", "8f", 0.1704, 0.1261, 0.0886], ["Mo", "4e", 0, 0.8762, 0.25], ["Mo", "8f", 0.1628, 0.3755, 0.5748], ["O", "8f", 0.0131, 0.0436, 0.8853], ["O", "8f", 0.0562, 0.291, 0.9545], ["O", "8f", 0.1243, 0.2032, 0.4013], ["O", "8f", 0.1471, 0.4741, 0.457], ["O", "8f", 0.2021, 0.45, 0.7119], ["O", "8f", 0.1993, 0.2136, 0.7807]], "relaxed_in": "r²SCAN", "before_relaxation": {"source": "a measured one from the Crystallography Open Database", "space_group": "C2/c", "cell": {"a": 7.558, "b": 11.471, "c": 11.501, "beta": 109.06}, "sites": [["Eu", "8f", 0.1743, 0.1258, 0.0909], ["Mo", "4e", 0, 0.8758, 0.25], ["Mo", "8f", 0.161, 0.3624, 0.5594], ["O", "8f", 0.0041, 0.0388, 0.8926], ["O", "8f", 0.067, 0.2956, 0.9555], ["O", "8f", 0.1021, 0.2159, 0.3979], ["O", "8f", 0.1471, 0.4623, 0.4383], ["O", "8f", 0.192, 0.4304, 0.6964], ["O", "8f", 0.1932, 0.2081, 0.7833]]}}, "notes_on_the_results": {"notes": ["DFT reaches this structure both by itself and after a learned potential has taken the relaxation's first steps. No distortion of lower symmetry was looked for, except any that an order of spins or orbitals brings, so the crystal may be unstable against one.", "The lowest orders that were compared lie within 1 meV per magnetic atom of each other, so in this method the crystal would order only below about 10 K, if at all, unless other pairs of spins couple more strongly.", "Through its 8 O, Eu shares edges with 2 Eu, and corners with 8 Mo. Through its 4 O, Mo1 shares corners with 6 Eu. Through its 4 O, Mo2 shares corners with 5 Eu.", "Another structure of this formula, a measured one (COD 4002088) in space group Pba2, lies 10 meV per atom above the crystal.", "The relaxed crystal is itself among the listed phases, one from the Materials Project, and the Materials Project or the COD lists a sample in its space group.", "Its Eu has a moment of about 6 μB, which marks it as trivalent, or nearly so. The real trivalent ion has no moment in its ground state, since its orbital moment, which is left out here, cancels its spin. r²SCAN also puts its one empty majority-spin 4f level at or just above the Fermi level, which closes any real gap or makes it far too narrow.", "The magnetic order is undecided, since the lowest states are too close to rank with confidence.", "The band gap is indirect, from Γ to a point near k = (0.57, 0, −0.17). Both edges of the gap belong to the majority spin. The least direct gap within one spin lies at the zone-boundary point k = (0.5, 0.5, −0.5). Here k is in the reciprocal axes of the conventional cell."]}, "run_times": {"relaxation_and_ground_state": ["The learned potential PET-OMat, first guess at the structure, which DFT may not use (34 atoms): 14 s on 4 vCPUs (Intel Xeon).", "r²SCAN single point, 20 runs (spin-polarised): from 16 s (34 atoms, 18 k-points) to 1.8 min (34 atoms, 96 k-points) on 16 vCPUs (AMD EPYC), summing to 16 min.", "r²SCAN relaxation, 2 runs (34 atoms, spin-polarised, 9 steps): 50 s (24 k-points) and 61 s (45 k-points) on 16 vCPUs (AMD EPYC).", "r²SCAN single point with band energies, 2 runs (34 atoms, 96 k-points, spin-polarised): 82 s (bands at 53 k-points) and 2.1 min (bands at 117 k-points) on 16 vCPUs (AMD EPYC).", "Together these used 5.7 vCPU-hours."]}}